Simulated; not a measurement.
{"formula": "Li4CeSc3S8", "space_group": "R-3m", "property": "relaxed structure and formation energy", "method": {"name": "r²SCAN", "program": "dft", "known_error": "On compounds other than oxides and halides in our tests, it missed measured formation enthalpies by 0.06 eV per atom and volumes by 1.6% on average. Its competing phases and elements may have used any of our builds. Put on one zero, their energies agreed within 0.13 meV per atom in nine of ten, but about one magnetic run in fifty ended in another state."}, "notes": ["A learned potential took the relaxation's first steps, and DFT finished it. No distortion of lower symmetry was looked for, except any that an order of spins or orbitals brings, so the crystal may be unstable against one.", "The hull is built from a list of measured and predicted phases of these elements, in the same method. Most of those were relaxed by a learned potential and then loosely by DFT, which in a few left the potential's cell as it was.", "In our tests the cohesive energies of 22 transition metals missed by 0.4 eV per atom on average, and a compound carries its elements' errors in proportion.", "The states at the Fermi level are averaged over about 0.1 eV.", "A label such as Li1 counts that element's sites, in the structure's order.", "The formation energy is relative to bcc Li, fcc Ce, hcp Sc (ferromagnetic in r²SCAN, unlike the real metal; the moments lower that metal by about 40 meV per Sc atom) and orthorhombic S₈.", "Our list of phases has no other structure of this formula, so none was compared.", "r²SCAN leaves the 4f electron of trivalent Ce at the Fermi level, which can make an insulator a metal. A partly filled 4f shell has several states in r²SCAN, and a calculation can end in one that is up to 0.1 eV per atom above the lowest.", "r²SCAN can give a metal moments that are too large, or that the real one lacks, and can choose the wrong order.", "The moment on Ce is the spin alone, without the orbital moment, which opposes the spin and is usually larger."], "caution": "Some of these results are doubtful; see the notes after them.", "values": {"formation_energy_eV_per_atom": -2.0, "energy_above_hull_meV_per_atom": 40, "cohesive_energy_eV_per_atom": 4.88, "band_gap_eV": 0.0, "states_at_fermi_level_per_eV_per_atom": 0.12, "unenhanced_sommerfeld_coefficient_mJ_per_K2_per_mol_of_atoms": 0.27, "density_g_per_cm3": 3.04, "volume_Å3_per_atom": 19.08, "magnetic_order": "ferromagnetic", "kind_of_order_is_decided_in_this_method": false, "net_moment_μB_per_formula_unit": 1.0, "dimensions_of_bonding": 3, "is_polar": false, "nearest_neighbours_Å": {"Li–S": 2.58, "Sc–S": 2.61, "Ce–S": 2.76}, "neighbours": {"Li1": "6 S at 2.58 Å [LiS₆ octahedron]", "Li2": "6 S (2 at 2.72 and 4 at 2.74 Å) [LiS₆ octahedron, angles 86 to 94°]", "Ce": "6 S at 2.76 Å [CeS₆ octahedron, angles 87 to 93°]", "Sc": "6 S (4 at 2.61 and 2 at 2.63 Å) [ScS₆ octahedron, angles 87 to 93°]", "S1": "3 Sc at 2.63 Å and 3 Li at 2.72 Å", "S2": "3 Li (1 at 2.58 and 2 at 2.74 Å), 2 Sc at 2.61 Å and 1 Ce at 2.76 Å"}, "shortest_distances_of_other_pairs_Å": {"Li–Ce": 3.76, "Li–Sc": 3.76, "Li–Li": 3.8, "Ce–Sc": 3.8, "Sc–Sc": 3.8}, "lowest_mixture_of_other_formulas": [{"formula": "LiScS2", "space_group": "R-3m", "share_of_atoms": 0.75, "formation_energy_eV_per_atom": -2.023, "structure_is_from": "the Materials Project"}, {"formula": "LiCeS2", "space_group": "Pnma", "share_of_atoms": 0.25, "formation_energy_eV_per_atom": -2.09, "structure_is_by_analogy": true}], "energy_above_that_mixture_meV_per_atom": 40}, "structure": {"cell": {"a": 7.595, "c": 18.33}, "sites": [["Li", "3a", 0, 0, 0], ["Li", "9e", 0.5, 0, 0], ["Ce", "3b", 0, 0, 0.5], ["Sc", "9d", 0.5, 0, 0.5], ["S", "6c", 0, 0, 0.2457], ["S", "18h", 0.1568, 0.8432, 0.0848]], "relaxed_in": "r²SCAN", "before_relaxation": {"source": "a calculated one from the Alexandria database", "space_group": "R-3m", "cell": {"a": 7.571, "c": 18.341}, "sites": [["Li", "3a", 0, 0, 0], ["Li", "9e", 0.5, 0, 0], ["Ce", "3b", 0, 0, 0.5], ["Sc", "9d", 0.5, 0, 0.5], ["S", "6c", 0, 0, 0.2463], ["S", "18h", 0.1585, 0.8415, 0.0844]]}}, "notes_on_the_results": {"notes": ["Through its 6 S, Li1 shares edges with 6 Li and 6 Sc, and corners with 6 Ce. Through its 6 S, Li2 shares edges with 6 Li, 2 Ce and 4 Sc, and corners with 6 Sc. Through its 6 S, Ce shares edges with 6 Li and 6 Sc, and corners with 6 Li. Through its 6 S, Sc shares edges with 6 Li, 2 Ce and 4 Sc, and corners with 6 Li.", "The magnetic order is undecided, since the lowest states are too close to rank with confidence. The spins lie 7.5 Å or more apart and hardly couple, so they would be paramagnetic at all but the lowest temperatures.", "Any gap is under 0.05 eV. Its Fermi level lies about 0.1 eV above a gap of about 1.9 eV, with 1 electron between them for every 16 atoms."]}, "run_times": {"relaxation_and_ground_state": ["The learned potential PET-MAD, first guess at the structure, which DFT may not use (16 atoms): 10 s on 4 vCPUs (AMD EPYC).", "r²SCAN single point, 2 runs (16 atoms, spin-polarised): 29 s (3×3×3 k-mesh) and 40 s (4×4×4 k-mesh, light settings) on 4 vCPUs (Intel Xeon).", "r²SCAN single point, 10 runs (spin-polarised): from 13 s (16 atoms, 196 k-points, light settings) to 3.1 min (32 atoms, 392 k-points) on 16 vCPUs, summing to 9.0 min.", "r²SCAN relaxation (16 atoms, 5×5×5 k-mesh, spin-polarised, 5 steps): 60 s on 16 vCPUs (Intel Xeon).", "r²SCAN single point (16 atoms, 196 k-points, light settings): 18 s on 4 vCPUs (Intel Xeon).", "r²SCAN single point with band energies, 2 runs (16 atoms, 784 k-points, spin-polarised): 36 s (bands at 11 k-points) and 1.8 min (bands at 102 k-points) on 16 vCPUs.", "Together these used 3.4 vCPU-hours."]}}